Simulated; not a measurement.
{"formula": "La3Ga4Al4", "space_group": "Immm", "property": "plasma frequency and Fermi velocity", "method": {"name": "r²SCAN", "program": "The DFT code and BoltzTraP2 26.3.1", "known_error": "In our tests on 28 metals, its plasma frequencies missed the measured ones by 13% in the median and were mostly too high, most of all in the magnets Fe and FeSn, at 1.7 and 2.6 times the measured."}, "notes": ["BoltzTraP2 interpolated the bands from 7623 irreducible k-points. The sums over the Fermi surface are at 300 K, without spin–orbit coupling. The plasma frequency is Drude's, unscreened. All electrons are taken to have one mean free path λ, which isn't calculated. Correlations that make electrons heavier are left out."], "structure": {"cell": {"a": 4.398, "b": 4.344, "c": 25.846}, "sites": [["La", "2a", 0, 0, 0], ["La", "4j", 0.5, 0, 0.3537], ["Ga", "4i", 0, 0, 0.4519], ["Ga", "4j", 0.5, 0, 0.1925], ["Al", "4i", 0, 0, 0.2497], ["Al", "4j", 0.5, 0, 0.0951]], "relaxed_in": "r²SCAN", "starting_structure": "a calculated one from the Alexandria database"}, "values": {"plasma_frequency_eV": 2.87, "rms_fermi_velocity_1e5_m_per_s": 4.61, "resistivity_times_mean_free_path_1e-16_ohm_m2": 28.9, "lowest_plasma_frequency_eV": 2.56, "highest_plasma_frequency_eV": 3.18, "resistivity_times_mean_free_path_along_best_axis_1e-16_ohm_m2": 22.5, "resistivity_times_mean_free_path_along_worst_axis_1e-16_ohm_m2": 37.3}, "ground_state": {"method": "r²SCAN", "program": "dft", "energy_above_hull_meV_per_atom": 0, "magnetic_order": "none"}, "notes_on_the_results": {"notes": ["The plasma frequency is 3.18 eV along b, 2.82 along c and 2.56 along a, with a root mean square of 2.87. On their own k-mesh, these sums have 0.33 states per eV and atom at the Fermi level.", "The resistivity times λ is 22.5 × 10⁻¹⁶ Ω m² along b, 30.7 along c and 37.3 along a, with a harmonic mean of 28.9."]}, "run_times": {"this_property": ["r²SCAN single point with band energies, 15 runs (11 atoms, 200 k-points): from 11 s (bands at 67 k-points) to 65 s (bands at 1,906 k-points) on 16 vCPUs (AMD EPYC), summing to 8.2 min.", "BoltzTraP2, band interpolation and Boltzmann transport, 5 runs (11 atoms, 5 bands): from 2 s (67 irreducible k-points) to 42 s (2,568 irreducible k-points) on 4 vCPUs (AMD EPYC), summing to 55 s.", "BoltzTraP2, band interpolation and Boltzmann transport (11 atoms, 5 bands, 7,623 irreducible k-points): 2.8 min on 32 vCPUs (Intel Xeon).", "Together these used 3.7 vCPU-hours."]}}